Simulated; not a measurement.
{"series": "adsorption of a growth species, as the face changes (reaction: GaCl(g) → GaCl*; crystal: AlN; cover: H)", "what_changes": "the face", "about": "These values are gathered from the members' own records, and the series may have further members that aren't given here. A pair of members is compared in the methods that have both. The methods disagree on it if two put it in opposite orders, each by more than any stated margin, and it's otherwise too close to tell if one is within that margin. Signs are counted likewise. A percentage is null where the mean size is within the margin. Agreement between methods doesn't show that they're right.", "quantities": [{"quantity": "the adsorption energy, in eV", "methods_and_checks": ["Plane-wave PAW DFT on slabs in the DFT code, with no zero-point terms. A learned potential proposed the structures, r²SCAN+rVV10 converged them, and any other method is a single point on those. This sort of step hasn't been checked against measurements. Where 17 of our saddles' energies from the gas were set against experiments, mostly for small molecules on silicon and metals, r²SCAN+rVV10 was off by 0.38 eV on average (70% of their mean size), and too low in 16. On the same structures the error was 0.30 eV (55%) in rev-vdW-DF2, 0.28 eV (51%) in RPBE. RPBE has no dispersion term, so can put a state that dispersion binds, as it does a large adsorbed molecule, far too high. The methods' agreement is therefore also counted without it."], "members": [{"member": "(000-1), with one top atom in four uncovered", "r²SCAN+rVV10": -1.49, "HSE06-D3(BJ)": -1.62, "rev-vdW-DF2": -1.26, "RPBE": -0.62, "ωB97M-V": -1.41}, {"member": "(0001), with one top atom in four uncovered", "r²SCAN+rVV10": -1.89, "HSE06-D3(BJ)": -1.97, "rev-vdW-DF2": -1.47, "RPBE": -1.02, "ωB97M-V": -1.59}, {"member": "(0001)-2×2 with N adatoms", "note": "Its own record lists a doubt. It opens a bond of the surface's as it binds.", "r²SCAN+rVV10": -1.28, "HSE06-D3(BJ)": -1.41, "rev-vdW-DF2": -0.88, "RPBE": -0.45, "ωB97M-V": -1.12}], "agreement": {"margin": 0.03, "all methods but RPBE": {"on_each_member's_sign": {"agree": 3, "disagree": 0}, "on_each_pair's_order": {"agree": 3, "disagree": 0}}, "all methods": {"on_each_member's_sign": {"agree": 3, "disagree": 0}, "on_each_pair's_order": {"agree": 3, "disagree": 0}}, "HSE06-D3(BJ) against r²SCAN+rVV10": {"on_each_member's_sign": {"agree": 3, "disagree": 0}, "on_each_pair's_order": {"agree": 3, "disagree": 0}, "mean_difference": -0.113, "mean_absolute_difference_as_percent_of_the_mean_size": 7.3, "mean_absolute_difference_in_changes_between_members_as_percent_of_their_mean_size": 8.2}, "rev-vdW-DF2 against r²SCAN+rVV10": {"on_each_member's_sign": {"agree": 3, "disagree": 0}, "on_each_pair's_order": {"agree": 3, "disagree": 0}, "mean_difference": 0.35, "mean_absolute_difference_as_percent_of_the_mean_size": 22.5, "mean_absolute_difference_in_changes_between_members_as_percent_of_their_mean_size": 31.1}, "ωB97M-V against r²SCAN+rVV10": {"on_each_member's_sign": {"agree": 3, "disagree": 0}, "on_each_pair's_order": {"agree": 3, "disagree": 0}, "mean_difference": 0.18, "mean_absolute_difference_as_percent_of_the_mean_size": 11.6, "mean_absolute_difference_in_changes_between_members_as_percent_of_their_mean_size": 36.1}, "RPBE against r²SCAN+rVV10": {"on_each_member's_sign": {"agree": 3, "disagree": 0}, "on_each_pair's_order": {"agree": 3, "disagree": 0}, "mean_difference": 0.857, "mean_absolute_difference_as_percent_of_the_mean_size": 55.2, "mean_absolute_difference_in_changes_between_members_as_percent_of_their_mean_size": 6.6}}}]}